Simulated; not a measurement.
{"formula": "TaPt3", "space_group": "P2_1/m", "property": "relaxed structure and ground state", "method": {"name": "r²SCANh", "program": "dft", "in_general": "The crystal is relaxed with density functional theory in a plane-wave PAW code, using r²SCANh, a hybrid of r²SCAN with a tenth of exact exchange, with spin. DFT starts from a learned potential's guess (PET-MAD or PET-OMat) where that lies near the starting structure, and from the starting structure too where the guess goes far. A few collinear magnetic orders are tried wherever a moment survives, and the relaxation keeps the starting symmetry unless such an order lowers it. All this is at 0 K, for perfectly ordered crystals, without zero-point energy, spin–orbit coupling, a Hubbard U or long-range dispersion forces. Here r²SCAN relaxes each crystal first and searches its magnetic orders. r²SCANh then relaxes it again on a coarser k-mesh, and its energy is corrected to the usual mesh by the change that r²SCAN shows between the two. That leaves an error of about 2 meV per atom in an insulator, and up to 20 in a metal. Where both functionals give a crystal no moments and a gap of over 0.15 eV, and r²SCAN shows that the coarser mesh displaces its structure, that is corrected in the same way."}, "notes": ["r²SCANh began from r²SCAN's result, and ran on a coarser k-mesh. Its energy is corrected to the usual mesh by the change that r²SCAN shows between the two, which in a metal leaves it uncertain by 5 to 20 meV per atom."], "values": {"volume_Å3_per_atom": 15.48, "density_g_per_cm3": 20.55, "formation_energy_eV_per_atom": -0.834, "band_gap_eV": 0.0, "magnetic_order": "none"}, "structure": {"cell": {"a": 4.884, "b": 5.548, "c": 9.299, "beta": 100.67}, "sites": [["Ta", "2e", 0.1195, 0.25, 0.3778], ["Ta", "2e", 0.2879, 0.25, 0.873], ["Pt", "2e", 0.7082, 0.25, 0.1293], ["Pt", "2e", 0.8943, 0.25, 0.625], ["Pt", "4f", 0.209, 0.0013, 0.1223], ["Pt", "4f", 0.3808, -0.0017, 0.6256]], "relaxed_in": "r²SCANh", "starting_structure": "a measured one from the Crystallography Open Database", "before_relaxation": {"space_group": "P2_1/m", "cell": {"a": 4.869, "b": 5.537, "c": 9.267, "beta": 100.59}, "sites": [["Ta", "2e", 0.125, 0.25, 0.375], ["Ta", "2e", 0.2917, 0.25, 0.875], ["Pt", "2e", 0.7083, 0.25, 0.125], ["Pt", "2e", 0.875, 0.25, 0.625], ["Pt", "4f", 0.2083, 0, 0.125], ["Pt", "4f", 0.375, 0, 0.625]]}}, "measured": ["Measured at an unlisted temperature: a = 4.869 Å, b = 5.537 Å, c = 9.267 Å and β = 100.59° (Transactions of the Metallurgical Society of AIME 233, 855, 1965; COD 1523695). The relaxed volume is 0.8% larger. In the measured cell, the relaxed fractional coordinates put every atom within 0.10 Å of its measured place."], "notes_on_the_results": {"notes": ["Relaxed TaPt₃: space group P2_1/m, 16 atoms in the primitive cell, 15.48 Å³ per atom, 20.55 g/cm³", "Neighbours: Ta1 has 12 Pt at 2.73 to 2.85 Å [anticuboctahedron]. Ta2 has 12 Pt at 2.72 to 2.84 Å [cuboctahedron]. Pt1 has 8 Pt (2 at 2.77, 2 at 2.79 and 4 at 2.82 Å) and 4 Ta (3 at 2.77 and 1 at 2.84 Å) [cuboctahedron]. Pt2 has 4 Ta (1 at 2.72, 1 at 2.73 and 2 at 2.77 Å) and 8 Pt at 2.76 to 2.87 Å [anticuboctahedron]. Pt3 has 8 Pt at 2.76 to 2.86 Å and 4 Ta at 2.79 to 2.85 Å [cuboctahedron]. Pt4 has 8 Pt at 2.76 to 2.87 Å and 4 Ta (1 at 2.79, 2 at 2.80 and 1 at 2.81 Å) [anticuboctahedron]. The shortest Ta–Ta distance is 3.90 Å.", "Formation energy: −0.834 eV per atom, from bcc Ta (space group Im-3m) and fcc Pt (space group Fm-3m, ferromagnetic in the lowest state that our search found in r²SCANh, unlike the real metal).", "Magnetism: no moments. No lower state with moments came from a search in r²SCAN, or from a start with high spins in r²SCANh.", "r²SCAN had relaxed the crystal to 15.60 Å³ per atom.", "Band gap (r²SCANh): none, so it is a metal."]}, "run_times": {"this_calculation": ["The learned potential PET-MAD, first guess at the structure, which DFT may not use (16 atoms): 11 s on 4 vCPUs (AMD EPYC).", "r²SCAN single point, 6 runs (16 atoms): from 13 s (60 k-points) to 59 s (405 k-points) on 4 vCPUs, summing to 3.6 min.", "r²SCAN single point (16 atoms, 400 k-points): 54 s on 16 vCPUs (Intel Xeon).", "r²SCAN relaxation (16 atoms, 168 k-points, 5 steps): 72 s on 4 vCPUs (Intel Xeon 6975P-C).", "r²SCAN relaxation (16 atoms, 405 k-points, 5 steps): 4 s on one H100 GPU.", "r²SCANh single point (16 atoms, 60 k-points): 98 s on 16 vCPUs (AMD EPYC).", "r²SCANh single point, 2 runs (16 atoms, 60 k-points, spin-polarised): 2.2 to 3.4 min each on 32 vCPUs (AMD EPYC).", "r²SCANh relaxation (16 atoms, 60 k-points, 5 steps): 9.9 min on 16 vCPUs (AMD EPYC).", "Together these used 6.6 vCPU-hours and 4 s of an H100."]}}